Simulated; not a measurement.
{"formula": "PdO", "space_group": "P4_2/mmc", "property": "relaxed structure and formation energy", "method": {"name": "r²SCAN", "program": "dft", "known_error": "On oxides and halides in our tests, it missed measured formation enthalpies by 0.07 eV per atom and volumes by 1% on average. Its competing phases and elements may have used any of our builds. Put on one zero, their energies agreed within 0.13 meV per atom in nine of ten, but about one magnetic run in fifty ended in another state."}, "notes": ["The hull is built from a list of measured and predicted phases of these elements, in the same method. Most of those were relaxed by a learned potential and then loosely by DFT, which in a few left the potential's cell as it was.", "In our tests the cohesive energies of 22 transition metals missed by 0.4 eV per atom on average, and a compound carries its elements' errors in proportion.", "The states at the Fermi level are averaged over about 0.1 eV.", "The formation energy is relative to fcc Pd (ferromagnetic in r²SCAN, unlike the real metal; the moments lower that metal by about 10 meV per Pd atom) and O₂ molecules."], "caution": "Some of these results are doubtful; see the notes after them.", "structure": {"cell": {"a": 3.054, "c": 5.365}, "sites": [["Pd", "2c", 0, 0.5, 0], ["O", "2e", 0, 0, 0.25]], "relaxed_in": "r²SCAN", "before_relaxation": {"source": "a calculated one from the Open Quantum Materials Database", "space_group": "C2/c", "cell": {"a": 4.56, "b": 4.043, "c": 5.457, "beta": 92.23}, "sites": [["Pd", "4c", 0.25, 0.25, 0], ["O", "4e", 0, 0.011, 0.25]]}}, "values": {"formation_energy_eV_per_atom": -0.586, "energy_above_hull_meV_per_atom": 0, "cohesive_energy_eV_per_atom": 4.06, "band_gap_eV": 0.0, "states_at_fermi_level_per_eV_per_atom": 0.19, "unenhanced_sommerfeld_coefficient_mJ_per_K2_per_mol_of_atoms": 0.44, "density_g_per_cm3": 8.13, "volume_Å3_per_atom": 12.51, "magnetic_order": "none", "dimensions_of_bonding": 3, "is_polar": false, "nearest_neighbours_Å": {"Pd–O": 2.03}, "neighbours": {"Pd": "4 O at 2.03 Å and 4 Pd at 3.05 Å [PdO₄ square, angles 83 to 97°]", "O": "4 Pd at 2.03 Å"}, "lowest_mixture_of_other_formulas": [{"formula": "Pd7O8", "space_group": "Pm-3", "share_of_atoms": 0.938, "formation_energy_eV_per_atom": -0.488, "structure_is_from": "the Materials Project"}, {"formula": "Pd", "share_of_atoms": 0.062}], "energy_above_that_mixture_meV_per_atom": -128}, "measured": ["Measured at an unlisted temperature: a = 3.030 Å and c = 5.330 Å (Waser et al., Acta Crystallographica, 1953; COD 1009031). The relaxed volume is 2.3% larger.", "The measured enthalpy of formation is −0.599 eV per atom, at room temperature, taken here to be of the form with space group P4_2/mmc (quoted by Friedrich et al., arXiv:1811.08952, 2018).", "The measured standard entropy is 19.79 J/(K·mol of atoms), at 298 K, by adiabatic calorimetry (assessed by Polotnyanko, 2009).", "A measured enthalpy of formation is usually for about 298 K, and from the elements in their standard states. It includes zero-point motion and the heat that the compound and its elements take up from 0 K, which a calculated formation energy leaves out.", "Measured: band gap 1.0 eV.", "Measured: cohesive energy 741 kJ/mol (heats of formation).", "Measured: cohesive energy 741 kJ/mol, or 3.84 eV per atom (heats of formation).", "Measured: density 8.31 g/cm³.", "Measured: density 8.3 g/cm³.", "Measured: formation enthalpy -26.8 kcal/mol (standard value).", "Measured: formation enthalpy -112.6 kJ/mol (298 K).", "Measured: optical gap 0.8 eV (298 K, Kramers-Kronig analysis).", "Measured: volume 12.23 Å³/atom (diffraction)."], "notes_on_the_results": {"notes": ["DFT reaches this structure both by itself and after a learned potential has taken the relaxation's first steps. No distortion of lower symmetry was looked for, except any that an order of spins or orbitals brings, so the crystal may be unstable against one.", "The crystal's relaxation began in space group C2/c with 4 atoms in the primitive cell, and ended within 0.03 Å of the higher symmetry of space group P4_2/mmc.", "Through its 4 O, Pd shares edges with 2 Pd, and corners with 8 Pd (Pd–O–Pd 116°).", "Learned potentials relaxed some other structures of this formula and put them higher, and DFT didn't calculate them. The nearest is in space group Fm-3m, and is estimated to lie about 500 meV per atom higher.", "The relaxed crystal is itself among the listed phases, one from the Materials Project, and the Materials Project or the COD lists a sample in its space group.", "No lower state came from starting with parallel or opposed spins.", "It has no gap, as the valence and conduction bands overlap, by at least 0.35 eV.", "Its bands, in r²SCAN, touch or overlap only slightly, and that functional can close a real gap."]}, "run_times": {"relaxation_and_ground_state": ["The learned potential PET-MAD, first guess at the structure, which DFT may not use (4 atoms): 15 s on 4 vCPUs (AMD EPYC).", "r²SCAN single point, 9 runs: from 5 s (4 atoms, 384 k-points, light settings) to 14 s (16 atoms, 96 k-points, spin-polarised, light settings) on 4 vCPUs (AMD EPYC), summing to 67 s.", "r²SCAN relaxation, 3 runs (4 atoms): from 9 s (300 k-points, 2 steps) to 18 s (720 k-points, 7 steps) on 4 vCPUs, summing to 38 s.", "r²SCAN relaxation (4 atoms, 4,096 k-points, 6 steps): 11 s on 16 vCPUs (AMD EPYC).", "r²SCAN single point with band energies, 3 runs (4 atoms, 810 k-points): from 6 s (bands at 14 k-points) to 10 s (bands at 364 k-points) on 4 vCPUs (AMD EPYC), summing to 22 s.", "r²SCAN single point with band energies (4 atoms, 810 k-points, bands at 1,197 k-points): 7 s on 16 vCPUs (AMD EPYC).", "Together these used 14 vCPU-minutes."]}}